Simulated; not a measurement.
{"formula": "C15H23AlSi", "space_group": "P-1", "property": "Bader charges", "method": {"name": "r²SCAN+rVV10, with Bader's analysis of the density", "program": "our DFT code", "known_error": "In our tests on over 100 crystals, our DFT code's and VASP's mean charges of an element differed by 0.01 e in the median, and by about 0.3 e at most, in perchlorates, where our DFT code's match a calculation with all the electrons."}, "notes": ["Sites are numbered by element in the order of the structure's list, and are given only where an element's atoms differ by 0.05 e or more.", "A Bader charge is not an oxidation state: in a salt it's usually smaller, and in an alloy it also counts how the atoms share the space.", "Our own script averages the atoms' charges, and gives any maximum of the density on a bond between two like atoms of a non-metal or metalloid to those atoms.", "The remaining notes are on the crystal's structure and ground state.", "In a crystal of molecules, the gap in r²SCAN+rVV10 was typically 35 to 45% narrower than by G₀W₀ in our tests."], "structure": {"cell": {"a": 9.07, "b": 9.282, "c": 10.426, "alpha": 94.96, "beta": 101.47, "gamma": 118.96}, "sites": [["Al", "2i", 0.119, 0.0616, 0.1159], ["Si", "2i", 0.1273, 0.3795, 0.3378], ["C", "2i", 0.0562, 0.5776, 0.709], ["C", "2i", 0.0873, 0.2404, 0.4622], ["C", "2i", 0.1461, 0.2808, 0.1832], ["C", "2i", 0.1491, 0.1294, 0.9301], ["C", "2i", 0.1856, 0.3707, 0.0865], ["C", "2i", 0.2103, 0.3053, 0.9643], ["C", "2i", 0.2109, 0.0793, 0.8318], ["C", "2i", 0.2729, 0.9626, 0.3348], ["C", "2i", 0.2493, 0.8255, 0.1088], ["C", "2i", 0.2837, 0.9874, 0.1928], ["C", "2i", 0.3093, 0.4161, 0.8916], ["C", "2i", 0.3148, 0.1915, 0.7629], ["C", "2i", 0.3338, 0.5877, 0.4176], ["C", "2i", 0.36, 0.3592, 0.7907], ["C", "2i", 0.4689, 0.1288, 0.2003], ["H", "2i", 0.022, 0.4788, 0.7669], ["H", "2i", 0.0369, 0.8794, 0.5737], ["H", "2i", 0.0836, 0.5352, 0.6203], ["H", "2i", 0.0867, 0.3025, 0.5558], ["H", "2i", 0.1427, 0.863, 0.3358], ["H", "2i", 0.1217, 0.7172, 0.1041], ["H", "2i", 0.1777, 0.6887, 0.7701], ["H", "2i", 0.191, 0.2107, 0.4871], ["H", "2i", 0.1739, 0.9481, 0.8067], ["H", "2i", 0.2111, 0.4998, 0.096], ["H", "2i", 0.3046, 0.0782, 0.4003], ["H", "2i", 0.2536, 0.8362, 0.0057], ["H", "2i", 0.3181, 0.6548, 0.5005], ["H", "2i", 0.3676, 0.9271, 0.3806], ["H", "2i", 0.352, 0.5487, 0.9179], ["H", "2i", 0.3504, 0.7965, 0.1522], ["H", "2i", 0.3576, 0.1473, 0.6863], ["H", "2i", 0.3652, 0.6678, 0.3445], ["H", "2i", 0.4387, 0.4468, 0.736], ["H", "2i", 0.4466, 0.5742, 0.4568], ["H", "2i", 0.4342, 0.9019, 0.7494], ["H", "2i", 0.5022, 0.2502, 0.2576], ["H", "2i", 0.4867, 0.1454, 0.1007]], "relaxed_in": "r²SCAN+rVV10", "starting_structure": "a measured one from the Crystallography Open Database"}, "values": {"mean_charges_e": {"Al": 2.33, "Si": 2.93, "C": -0.37, "H": 0.01}, "charges_of_unlike_sites_e": {"C1": -0.77, "C2": -0.79, "C3": -1.34, "C4": -0.88, "C5": -0.12, "C6": -0.05, "C7": -0.07, "C8": -0.03, "C9": -0.02, "C10": -0.56, "C11": -0.04, "C12": -0.04, "C13": -0.76, "C14": -0.03, "C15": -0.03, "H1": 0.02, "H2": 0.02, "H3": 0.01, "H4": 0.02, "H5": 0.0, "H6": -0.01, "H7": 0.01, "H8": 0.01, "H9": 0.04, "H10": 0.02, "H11": -0.01, "H12": -0.01, "H13": 0.02, "H14": -0.01, "H15": 0.06, "H16": -0.02, "H17": 0.04, "H18": 0.01, "H19": 0.06, "H20": 0.0, "H21": -0.02, "H22": -0.01, "H23": 0.0}, "mean_basin_volumes_Å3": {"Al": 5.2, "Si": 4.5, "C": 12.1, "H": 7.4}}, "ground_state": {"method": "r²SCAN+rVV10", "program": "our DFT code", "energy_above_hull_meV_per_atom": 120, "magnetic_order": "none"}, "notes_on_the_results": {"notes": ["The remaining notes are on the crystal's structure and ground state.", "Its volume ends 6% smaller than in the measured structure from which it began. The calculation leaves out thermal and zero-point expansion."]}, "run_times": {"this_property": ["Our DFT code, r²SCAN+rVV10 single point with Bader charges (80 atoms, 60 k-points): 39 s on 16 vCPUs (AMD EPYC)."]}}